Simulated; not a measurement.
{"formula": "AgAl", "space_group": "P4/nmm", "property": "optical response and colour of a metal", "method": {"name": "r²SCAN", "program": "dft", "known_error": "In our tests on 21 metals, its reflectance near 633 nm missed the measured one by 4 percentage points in the median, but by 19 to 28 in copper, TiN and AuAl₂, and in an earlier test by 38 in VN."}, "notes": ["The spectrum is that of independent particles, without local fields or spin–orbit coupling. The free electrons' damping isn't calculated, but taken as 0.1 eV. The transitions between bands are smeared by 0.1 eV, and their lifetimes, which would smooth peaks and dips, are left out.", "A reflectance is a flat surface's at normal incidence, and the colour is that of its mirror reflection in daylight. They and ε are means over polarisations. The film is free-standing and has that mean ε, and the sunlight is AM1.5G. The sphere is far smaller than the wavelength, and a value for a range is a mean over photon energy. The dip is the lowest clear local minimum from 390 to 750 nm, and its place is only rough.", "r²SCAN puts the filled d bands of Ag too high, so any transitions from them begin too low, in a true metal by some tenths of an eV.", "The lowest plasmon is taken as the first energy at which ε₁ rises through zero with an ε₂ under 2, or under 5 if that zero is sharp. The strongest peak of energy loss can lie far higher. Over 8 eV ε₁ often grazes zero, so the plasmon can be many eV wide, and another zero could have counted. Its energy hasn't been tested against measurement."], "structure": {"origin_choice": 2, "cell": {"a": 3.447, "c": 5.548}, "sites": [["Ag", "2c", 0.25, 0.25, 0.142], ["Al", "2c", 0.25, 0.25, 0.6339]], "relaxed_in": "r²SCAN", "starting_structure": "a calculated one from the Alexandria database"}, "values": {"unscreened_plasma_energy_of_free_electrons_eV": 7.27, "least_unscreened_plasma_energy_over_polarisations_eV": 6.28, "polarisation_of_plasmon_and_onset": "across c", "lowest_plasmon_eV": 11.95, "interband_onset_eV": null, "reflectance_percent": {"450 nm": 70, "550 nm": 68, "633 nm": 70, "650 nm": 70}, "permittivity_at_633_nm": {"ε1": -15, "ε2": 20}, "dip_in_reflectance": {"wavelength_nm": 520, "reflectance_percent": 67}, "interband_ε2": {"0.5 eV": 37, "0.75 eV": 40, "1 eV": 46, "1.25 eV": 49, "1.5 eV": 30, "2 eV": 19, "3 eV": 16, "5 eV": 2.7}, "plasmonic_quality_−ε1/ε2_at_633_nm": 0.71, "colour_CIELAB": {"L*": 86, "a*": 2, "b*": -2, "C*": 3}, "sunlight_absorbed_by_an_opaque_piece_percent": 27, "daylight_through_a_10_nm_film_percent": 20, "width_of_hyperbolic_range_eV": 0.0, "absorption_of_a_small_sphere_in_water_um2_per_um3": {"400 to 700 nm": 9.3, "700 to 1350 nm": 3.6}, "mean_interband_ε2_from_800_to_2500_nm": 41}, "ground_state": {"method": "r²SCAN", "program": "dft", "energy_above_hull_meV_per_atom": 17, "magnetic_order": "none"}, "notes_on_the_results": {"notes": ["The free electrons' plasma energy is 7.27 eV (7.7 across c and 6.3 along c). The plasmon is given for light polarised across c, where the crystal conducts best. With the transitions between bands, the lowest plasmon lies at 11.95 eV, where that polarisation's ε₁ rises through zero and ε₂, with the free electrons' part, is 1.3.", "Up to 8 eV, the mean ε₂ of the transitions between bands has a local peak of 50 at 1.2 eV. For light polarised across c, the ε₂ of the transitions between bands is already over 1 at 0.3 eV, the lowest energy that is looked at, so no onset is given. A clear window, in which it stays under 1 just above the plasmon, is looked for only where the plasmon lies under 5 eV.", "At 633 nm, by axis, ε is −26 + 20i across c and 7.7 + 21i along c. Depending on the polarisation, it reflects 80% across c and 50% along c, a contrast of 30 points.", "Between 0.5 and 5 eV, a small sphere of it in water absorbs with its most prominent peak at 1.49 eV, where its cross-section for each volume is 5.1 μm² per μm³ and ε is −0.03 + 13i for the polarisation that absorbs most. By 5 eV that cross-section has risen further, to 193. The sphere's plasmon needs ε₁ near −3.5 and a small ε₂.", "From 1.50 eV to 2.57 eV, ε₁ is negative for one polarisation and positive for another. But to count as hyperbolic it has to be larger in size than ε₂ in both, and no such range is 0.05 eV wide. Within that stretch it comes nearest at 1.68 eV, where ε is −35 + 29i across c and 9.4 + 16i along c.", "The remaining notes are on the crystal's structure and ground state.", "Another structure of this formula, one from Alexandria in space group Pmmn, lies 17 meV per atom below the crystal."]}, "run_times": {"this_property": ["r²SCAN single point with independent-particle optics (4 atoms, 968 k-points, 484-point k-mesh for the optics, 45 bands, k·p interpolation between the k-points): 76 s on 4 vCPUs (Intel Xeon)."]}}